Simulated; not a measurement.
{"formula": "YVPt2Sn2", "space_group": "Pmn2_1", "property": "band gap", "method": {"name": "HSE06, without phonons or spin–orbit coupling, but for the values that name the coupling", "program": "dft", "known_error": "In our tests on nine compounds of Pd, Pt or Ir without moments, none an oxide, fluoride or chloride, HSE06 missed the measured gap by 0.3 eV on average, either way."}, "notes": ["The change that spin–orbit coupling makes to the gap is from HSE06 made self-consistent with it.", "Coordinates of k are in the reciprocal axes of the conventional cell."], "structure": {"cell": {"a": 4.481, "b": 8.932, "c": 6.383}, "sites": [["Y", "2a", 0, 0.1227, 0], ["V", "2a", 0, 0.62, 0.0131], ["Pt", "2a", 0, 0.3926, 0.2721], ["Pt", "2a", 0, 0.846, 0.2325], ["Sn", "2a", 0, 0.1343, 0.4928], ["Sn", "2a", 0, 0.6209, 0.5309]], "relaxed_in": "r²SCAN", "starting_structure": "a calculated one from the Open Quantum Materials Database"}, "values": {"band_gap_eV": 0.83, "gap_type": "indirect", "valence_top_at": "zone-boundary point k = (0, 0.5, 0)", "conduction_bottom_at": "zone-boundary point k = (0.5, 0, 0)", "least_direct_gap_eV": 1.19, "least_direct_gap_at": "Γ", "band_gap_with_spin_orbit_eV": 0.79, "least_direct_gap_with_spin_orbit_eV": 1.15}, "ground_state": {"method": "r²SCAN", "program": "dft", "energy_above_hull_meV_per_atom": 37, "band_gap_eV": 0.41, "band_gap_with_spin_orbit_eV": 0.36, "magnetic_order": "none"}, "run_times": {"this_property": ["HSE06 single point with band energies, 2 runs (12 atoms): 24 s (18 k-points, bands at 3 k-points) and 43 s (72 k-points, bands at 5 k-points) on 16 vCPUs (AMD EPYC).", "HSE06+SOC single point with band energies (12 atoms, 18 k-points, bands at 3 k-points): 2.1 min on 32 vCPUs (AMD EPYC).", "Together these used 87 vCPU-minutes."]}}